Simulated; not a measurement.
{"step": "HCOOH* → HCOO* + H*", "covered_by": "cod*, 2 in the cell, or 1.3 a nm²", "abbreviations": {"cod": "1,5-cyclooctadiene, C8H12"}, "face": "Ru(0001)", "about": "Part of a network of reactions for the thermal atomic layer deposition of Ru on itself. The slab was cut from the crystal at rev-vdW-DF2's lattice (a = 2.711, c = 4.276 Å), and is 6.4 Å thick, with its lowest 50% of atoms held. In rev-vdW-DF2's tests of this slab with Cl, CO and an adatom, a finer k-mesh than the energies' moved an energy of adsorption by up to 0.01 eV (0.5%), a wider cell (where the site was the same) by 0.01 eV (0.6%), and more held layers by 0.07 eV (3.3%), where the percentages are of those energies' mean size.", "method": "Plane-wave PAW DFT in our DFT code. rev-vdW-DF2 made the structures and vibrations, from starts that learned potentials proposed, and r²SCAN+rVV10, optB88-vdW and RPBE are single points on those structures. optB88-vdW is close kin to rev-vdW-DF2, so their agreement shows little. RPBE has no dispersion, so it binds large fragments too weakly, to the slab and to each other. A star marks what is adsorbed. Energies are electronic, with no zero-point energy unless they say so. PET-MAD ran with D3 dispersion. The slab is Ru100, with its lowest 50 atoms held, in a cell of 1.59 nm² by 25 Å, with a dipole correction. Its k-mesh is 2×2 shifted for structures and 3×3 shifted for energies, which are extrapolated from a Gaussian smearing of 0.2 eV. Each energy had a search for lower electronic states. rev-vdW-DF2's also tested for a magnet, and the other methods have spin only where it found one. In a bond or a structure the slab's atoms are marked (s) and the layer's (l), and z is from the slab's highest atom under the layer alone. Atoms count as bonded within 1.22 times the sum of their covalent radii plus 0.1 Å, and hollows of different stacking aren't told apart. Wavenumbers are with the slab held still, so by the reduced mass the stretch of a bond to one of its atoms is too low, by up to about half where that atom is much the lighter. The layer is held still too, so the stretch of a heavy atom's bond to one of its light atoms can be several times too low. The layer's copies are spectators, and whatever the equation names is added to them. Every structure has that same count, which stay whole on the slab but are arranged anew, and its energy is taken against the layer alone, as its own search arranged it, which needn't be the lowest way. What is added can squeeze the spectators into the rest of a small cell, which can cost more than on a wide face at this coverage. Only a metal atom that is added, bare or in a complex, may bond to spectators, and not if one of its ligands is their like. Any other bond to one counts as another species, and so as another step. Whether such a layer would form, or last at a process's temperature, isn't tested here. Each reactant and product is at its lowest found, in a cell of its own with the whole layer.", "the_layer_alone_in_rev-vdW-DF2": {"copies_by_their_bonds": {"C to 2 Ru (×4); H to 1 Ru (×4)": 1, "C to 1 Ru (×4); H to 1 Ru (×2)": 1}}, "search": "The learned potential PET-MAD began 18 scans and 40 guesses with the bonds half made, tried tops in 64 further arrangements of the spectators, and refined the lowest. DFT tried 3 of its lowest paths, and a lower one may exist. Moves between sites, of the spectators too, are taken to be faster than the step.", "known_errors": ["Against 15 barriers of small molecules on Ru, Rh, Ir and NiAl, derived from measurements (three are those of functionals that match molecular beams, one of them RPBE), the mean absolute error was 0.41 eV (46% of the mean size) in rev-vdW-DF2, 0.50 (55%) in r²SCAN+rVV10, 0.35 (39%) in optB88-vdW and 0.16 (18%) in RPBE. On average rev-vdW-DF2 put the 7 from the gas 0.56 eV (77%) too low, the 5 splittings on the surface 0.29 eV (31%) too low and the 3 recombinations 0.28 eV (22%) too high. In rev-vdW-DF2, 29 differences between them of over 0.2 eV (0.87 on average) were 58% off, and 86% had the right sign. So rev-vdW-DF2 missed our pass mark (0.2 eV and 25%, with differences under 50% off and 85% right in sign). RPBE met it. Trends between faces are barely tested. No measured case had a halogen, a precursor or a large ligand, or was on Mo or a silicide.", "That check is of clean faces. Among spectators only two values were checked, water's binding among O on Ru and CO's barrier to burning among O on Rh (with 0.44 of a layer, against the measured 0.5), and the mean absolute error was 0.18 eV (20% of the mean size) in rev-vdW-DF2, 0.33 (37%) in r²SCAN+rVV10, 0.18 (21%) in optB88-vdW and 0.27 (30%) in RPBE. These are too few for a pass.", "A lower arrangement may exist. A fragment that is no step's reactant has seldom had such a start.", "Of 161 random states and tops on covered faces, a search twice as long from another seed found one lower by over 0.1 eV for 29 (18%), by 1.12 eV at most, and only a higher one for 25. It found one for 1 of the 2 that had none.", "In 14 random cases with no spin in the narrower cells, VASP's r²SCAN+rVV10 gave the saddles' heights over their two ends within 0.008 eV of this program's on average (1.0% of their mean size), and 0.04 eV at worst."], "outcome": "The top is a saddle that was converged on DFT's forces, with a negative curvature along its mode. DFT relaxations from its two sides gave the structures before and after it. Those could stop at 0.05 eV/Å, so either may be a shelf and no true minimum.", "top_above_the_reactants_eV": {"covered": {"rev-vdW-DF2": 0.15, "r²SCAN+rVV10": 0.2, "optB88-vdW": 0.22, "RPBE": 0.24, "range": "0.09 eV, 44% of their mean size (0.07 eV without RPBE)"}, "clean": {"rev-vdW-DF2": 0.31, "r²SCAN+rVV10": 0.32, "optB88-vdW": 0.33, "RPBE": 0.39}}, "top_above_the_free_molecule_eV": {"covered": {"rev-vdW-DF2": -0.57, "r²SCAN+rVV10": -0.69, "optB88-vdW": -0.55, "RPBE": 0.22, "range": "0.91 eV, 179% of their mean size (0.14 eV without RPBE)", "signs": "differ, but only by RPBE's"}, "clean": {"rev-vdW-DF2": -0.53, "r²SCAN+rVV10": -0.7, "optB88-vdW": -0.54, "RPBE": 0.2}}, "top_above_the_products_eV": {"covered": {"rev-vdW-DF2": 1.36, "r²SCAN+rVV10": 1.53, "optB88-vdW": 1.35, "RPBE": 1.24, "range": "0.29 eV, 21% of their mean size (0.18 eV without RPBE)"}, "clean": {"rev-vdW-DF2": 1.39, "r²SCAN+rVV10": 1.55, "optB88-vdW": 1.39, "RPBE": 1.24}}, "reaction_energy_eV": {"covered": {"rev-vdW-DF2": -1.21, "r²SCAN+rVV10": -1.34, "optB88-vdW": -1.14, "RPBE": -1.01, "range": "0.33 eV, 28% of their mean size (0.20 eV without RPBE)", "signs": "agree"}, "clean": {"rev-vdW-DF2": -1.07, "r²SCAN+rVV10": -1.23, "optB88-vdW": -1.06, "RPBE": -0.86}}, "rise_of_the_top_from_the_clean_face_eV": {"rev-vdW-DF2": -0.05, "r²SCAN+rVV10": 0.0, "optB88-vdW": -0.01, "RPBE": 0.02, "range": "0.07 eV, of values near zero (0.05 eV without RPBE)", "signs": "too near zero to tell"}, "rates": {"about": "By transition-state theory, at kT/h over the highest in free energy of the top and the two sides, with no tunnelling, diffusion or count of equivalent paths. Where two fragments meet, a constant is per site, and is to be multiplied by both coverages. The adsorbate's atoms vibrate harmonically on a rigid slab, with imaginary modes and those under 50 cm⁻¹ raised to that, which understates the entropy of what is loosely bound. They leave out the layer's own vibrations and the entropy of its arrangements.", "°C": [200, 300, 400], "forward": {"rev-vdW-DF2_zero_point_change_to_the_top_eV": -0.18, "rev-vdW-DF2_prefactor_over_the_top_at_300_°C_per_s": "5.6e+12", "log10_rate_constant_per_s": {"rev-vdW-DF2": [13.0, 13.0, 13.0], "r²SCAN+rVV10": [12.5, 12.6, 12.7], "optB88-vdW": [12.2, 12.4, 12.5], "RPBE": [12.0, 12.2, 12.4], "range": [1.0, 0.8, 0.6], "range_without_RPBE": [0.8, 0.6, 0.5]}}, "backward": {"rev-vdW-DF2_zero_point_change_to_the_top_eV": -0.09, "rev-vdW-DF2_prefactor_over_the_top_at_300_°C_per_s": "3.3e+13", "log10_rate_constant_per_s": {"rev-vdW-DF2": [-0.1, 2.4, 4.1], "r²SCAN+rVV10": [-2.0, 0.8, 2.8], "optB88-vdW": [0.0, 2.4, 4.1], "RPBE": [1.1, 3.4, 4.9], "range": [3.1, 2.6, 2.1], "range_without_RPBE": [2.0, 1.6, 1.3]}}, "from_the_gas": {"about": "Of an ideal gas that is trapped at every collision, and then either leaves or takes this step, on 15 sites a nm². It assumes a free way to where the path begins, which may be a ready hole in the layer, so the real chance may be orders of magnitude lower.", "collisions_per_site_and_s_at_10_Pa": [12000.0, 11000.0, 10000.0], "log10_chance_per_collision_if_the_way_in_is_free": {"rev-vdW-DF2": [0.0, 0.0, 0.0], "r²SCAN+rVV10": [0.0, 0.0, 0.0], "optB88-vdW": [0.0, 0.0, 0.0], "RPBE": [-4.6, -4.4, -4.1], "range": [4.6, 4.4, 4.1], "range_without_RPBE": [0.0, 0.0, 0.0]}}}, "in_rev-vdW-DF2": {"apart": {"HCOOH*": "O to 1 Ru", "H*": "H to 3 Ru", "HCOO*": "O to 1 Ru (×2)"}, "along_the_path": {"before": {"eV_against_the_top_on_the_structures_mesh": -0.17, "parting_O4–H5_Å": 1.04, "bonded": "O to 1 Ru"}, "top": {"eV_against_the_top_on_the_structures_mesh": 0.0, "parting_O4–H5_Å": 1.35, "bonded": "O to 1 Ru"}, "after": {"eV_against_the_top_on_the_structures_mesh": -1.33, "parting_O4–H5_Å": 3.26, "bonded": "O to 1 Ru (×2); H to 3 Ru"}}, "at_the_top": {"bonds_to_the_slab_Å": {"O1–Ru(s)": [2.17]}, "own_bonds_Å": {"O1–C2": 1.26, "C2–H3": 1.11, "C2–O4": 1.27}, "bader_charge_e": -0.44, "bader_charges_e": {"O1": -1.15, "C2": 1.58, "H3": 0.05, "O4": -1.09, "H5": 0.17}, "work_function_eV": {"the_layer_alone": 3.68, "with_it": 3.63}, "wavenumbers_cm-1": "1033i 70 83 124 227 276 291 642 667 846 961 1292 1330 1551 2881", "to_the_nearest_spectators_Å": ["O1–H(l) 2.42", "O1–H(l) 2.52"], "structure_Å": "O1 0.00 0.00 1.73; C2 0.80 -0.50 2.57; H3 0.57 -0.30 3.64; O4 1.84 -1.20 2.34; H5 2.05 -1.31 1.01; Ru(s) 0.11 -0.12 -0.43; H(l) -2.37 -0.34 1.39; H(l) -1.43 2.04 1.36"}}, "notes": ["Some of the clean face's values are from a cell of another width."], "doubts": ["The barrier to getting through the layer from the gas has no estimate here, and may be what limits this step."], "run_times": ["a search for a fragment's layers with the learned potential PET-MAD (260 atoms): 7,534 s on 16 vCPUs (AMD EPYC).", "anneals by molecular dynamics, and relaxations with a learned potential, and not DFT (140 atoms): 61 s on one shared H100.", "relaxations with a learned potential, and not DFT (140 atoms): 1 s on one shared H100.", "rev-vdW-DF2 relaxation of a slab in our DFT code, 5 runs (140 atoms): 170 to 499 s each on 16 vCPUs (AMD EPYC).", "rev-vdW-DF2 single point on a slab in our DFT code, with a search for lower electronic states, 3 runs (140 to 145 atoms): 154 to 1,228 s each on 16 vCPUs (AMD EPYC, Intel Xeon).", "a search for a fragment's poses with the learned potential PET-MAD (105 atoms): 618 s on 16 vCPUs (AMD EPYC).", "a search for a step's saddles with the learned potential PET-MAD, 2 runs (105 to 145 atoms): 890 to 1,707 s each on 16 vCPUs (AMD EPYC, Intel Xeon).", "a search for a fragment's poses among spectators with the learned potential PET-MAD (145 atoms): 578 s on 16 vCPUs (Intel Xeon).", "rev-vdW-DF2 search for a saddle and its ends in our DFT code, with the learned potential PET-MAD choosing the steps (145 atoms): 4,274 s on 16 vCPUs (Intel Xeon).", "r²SCAN+rVV10 single point on a slab in our DFT code, with a search for lower electronic states, 2 runs (140 to 145 atoms): 421 to 619 s each on 16 vCPUs (AMD EPYC).", "optB88-vdW single point on a slab in our DFT code, with a search for lower electronic states, 2 runs (140 to 145 atoms): 165 to 267 s each on 16 vCPUs (AMD EPYC, Intel Xeon).", "RPBE single point on a slab in our DFT code, with a search for lower electronic states, 2 runs (140 to 145 atoms): 96 to 106 s each on 16 vCPUs (AMD EPYC).", "rev-vdW-DF2 force constants of an adsorbate by finite differences in our DFT code (145 atoms): 2,079 s on 16 vCPUs (Intel Xeon)."]}